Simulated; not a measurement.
{"formula": "BaLa2Mg2In2", "space_group": "R-3m", "property": "optical response and colour of a metal", "method": {"name": "r²SCAN", "program": "dft", "known_error": "In our tests on 21 metals, its reflectance near 633 nm missed the measured one by 4 percentage points in the median, but by 19 to 28 in copper, TiN and AuAl₂, and in an earlier test by 38 in VN."}, "notes": ["The spectrum is that of independent particles, without local fields or spin–orbit coupling. The free electrons' damping isn't calculated, but taken as 0.1 eV. The transitions between bands are smeared by 0.1 eV, and their lifetimes, which would smooth peaks and dips, are left out.", "A reflectance is a flat surface's at normal incidence, and the colour is that of its mirror reflection in daylight. They and ε are means over polarisations. The film is free-standing and has that mean ε, and the sunlight is AM1.5G. The sphere is far smaller than the wavelength, and a value for a range is a mean over photon energy.", "r²SCAN misplaces the f levels of La, so the transitions from or to them are unreliable.", "The lowest plasmon is taken as the first energy at which ε₁ rises through zero with an ε₂ under 2, or under 5 if that zero is sharp. The strongest peak of energy loss can lie far higher. Over 8 eV ε₁ often grazes zero, so the plasmon can be many eV wide, and another zero could have counted. Its energy hasn't been tested against measurement."], "values": {"unscreened_plasma_energy_of_free_electrons_eV": 1.13, "least_unscreened_plasma_energy_over_polarisations_eV": 0.71, "polarisation_of_plasmon_and_onset": "across c", "lowest_plasmon_eV": 10.28, "interband_onset_eV": null, "reflectance_percent": {"450 nm": 58, "550 nm": 58, "633 nm": 59, "650 nm": 58}, "permittivity_at_633_nm": {"ε1": -2.9, "ε2": 23}, "interband_ε2": {"0.5 eV": 28, "0.75 eV": 32, "1 eV": 32, "1.25 eV": 29, "1.5 eV": 31, "2 eV": 23, "3 eV": 8.7, "5 eV": 4.7}, "plasmonic_quality_−ε1/ε2_at_633_nm": 0.13, "colour_CIELAB": {"L*": 81, "a*": -1, "b*": 1, "C*": 2}, "sunlight_absorbed_by_an_opaque_piece_percent": 43, "daylight_through_a_10_nm_film_percent": 23, "width_of_hyperbolic_range_eV": 0.0, "absorption_of_a_small_sphere_in_water_um2_per_um3": {"400 to 700 nm": 19, "700 to 1350 nm": 3.9}, "mean_interband_ε2_from_800_to_2500_nm": 31}, "structure": {"cell": {"a": 5.1, "c": 30.791}, "sites": [["Ba", "3a", 0, 0, 0], ["La", "6c", 0, 0, 0.136], ["Mg", "6c", 0, 0, 0.4201], ["In", "6c", 0, 0, 0.2521]], "relaxed_in": "r²SCAN", "starting_structure": "a calculated one from the Alexandria database"}, "ground_state": {"method": "r²SCAN", "program": "dft", "energy_above_hull_meV_per_atom": 78, "magnetic_order": "none"}, "notes_on_the_results": {"notes": ["The free electrons' plasma energy is 1.13 eV (1.3 across c and 0.7 along c). The plasmon is given for light polarised across c, where the crystal conducts best. That polarisation's ε₁ first rises through zero at 0.16 eV, but with an ε₂ of 74 that is too damped to count as a plasmon. The lowest zero that is sharp, or has little loss, is the plasmon at 10.28 eV.", "Up to 8 eV, the mean ε₂ of the transitions between bands has a local peak of 36 at 0.7 eV. For light polarised across c, the ε₂ of the transitions between bands is already over 1 at 0.3 eV, the lowest energy that is looked at, so no onset is given. A clear window, in which it stays under 1 just above the plasmon, is looked for only where the plasmon lies under 5 eV.", "At 633 nm, depending on the polarisation, it reflects 59% across c and 57% along c, a contrast of 2 points.", "The absorption of a small sphere of it in water has no strong, clear peak between 0.5 and 5 eV, but rises to 112 μm² per μm³ by 5 eV. The sphere's plasmon needs ε₁ near −3.5 and a small ε₂.", "From 1.65 eV to 1.83 eV, ε₁ is negative for one polarisation and positive for another. But to count as hyperbolic it has to be larger in size than ε₂ in both, and no such range is 0.05 eV wide. Within that stretch it comes nearest at 1.74 eV, where ε is −2.3 + 28i across c and 3.0 + 29i along c."]}, "run_times": {"this_property": ["r²SCAN single point with independent-particle optics (7 atoms, 338 k-points, 169-point k-mesh for the optics, 131 bands, k·p interpolation between the k-points): 69 s on 4 vCPUs (Intel Xeon)."]}}